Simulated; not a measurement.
{"material": "amorphous SiO₂/largely crystalline HfO₂ with an oxide layer of 50% Ge and 50% Nb", "family": "dipole layers between amorphous silica and largely crystalline hafnia", "design": {"dopant": "Nb", "codopant": "Ge", "share": 50}, "added_cations_1e14_per_cm2": {"Ge": 3.63, "Nb": 3.63}, "method": "Learned potentials made this structure. NEP89 quenched the two films, and PET-MAD relaxed them, and then, with every mass set to 25 u, melted the middle of the stack at 5000 K, held it at 3200 K for 4.5 ps, cooled it to 1400 K in 9 ps and then to 100 K, and relaxed it. r²SCAN at 500 eV (PAW, Γ point, dipole correction) then relaxed it for up to 12 steps, towards 0.12 eV/Å. Atoms tagged 0 stayed where the potentials put them, and those tagged 2 moved as one body. The undoped stacks' and crystalline oxides' values were calculated beforehand in the DFT code, with the same PAW files. A threshold shift is the vacuum step of a blank, which is the same stack with a layer of HfO₂, less this stack's.", "check_against_measurements": "This method missed its check: for six elements, differences between mean shifts were 0.32 V off, where 0.25 was allowed and predicting no change gives 0.44. That supports a large change's direction, and not its size. The other quantities are unchecked. No measured shift was compared for Ge. No measured shift was compared for Nb.", "limits": "There is no silicon channel, gate metal or fixed charge, and the layer was put at the interface by hand. The potentials have no explicit long-range electrostatics. PET-MAD's energies favour large dipoles more than r²SCAN's do, so it probably exaggerates differences between layers. The slab's free faces can set its gap. The melt's height is fixed by an assumed volume for each oxide, which the added thickness mostly repeats.", "note": "This is one small glass. Its step scatters from glass to glass by 0.6 to 1.2 V, depending on the layer, so only the mean of many is a prediction. A state's shares are as the DFT code divides it among the atoms, and another division would give other shares.", "zero_of_the_shifts": "The blank only adds HfO₂ to HfO₂, which should shift nothing, yet its vacuum step lies 0.26 ± 0.05 V from that of the stack with no layer, for an unknown cause. So the zero of these shifts is unsure by about that much, and those from the blank were mostly more negative than the measured ones. This layer's mean shift is negative from the blank and positive from the stack with no layer, so the calculation doesn't show which way it moves a threshold.", "threshold_shift_of_all_cells_V": {"mean": -0.135, "standard_error": 0.064, "cells": 125, "mean_from_the_stack_with_no_layer": 0.124}, "r2SCAN": {"vacuum_step_hafnia_less_silica_eV": -1.626, "slab_gap_eV": 3.742, "highest_filled_state_shares": {"O": 0.94, "Si": 0.0, "Hf": 0.05, "Nb": 0.01, "Ge": 0.0}, "lowest_empty_state_shares": {"O": 0.31, "Si": 0.0, "Hf": 0.03, "Nb": 0.65, "Ge": 0.01}, "threshold_shift_V": -0.373, "largest_force_left_eV_per_angstrom": 0.084, "dopants": {"Ge": {"effective_coordination_number": 4.44, "oxygen_bond_angstrom": 1.794, "share_of_its_oxygens_on_Si": 0.12, "share_of_its_oxygens_on_Hf": 0.47}, "Nb": {"effective_coordination_number": 4.25, "oxygen_bond_angstrom": 1.888, "share_of_its_oxygens_on_Si": 0.0, "share_of_its_oxygens_on_Hf": 0.47}}, "Si_O_Si_bridges": 47, "oxygens_on_one_Si": 2, "O_O_bonds": 0}, "HSE06_on_that_structure": {"vacuum_step_hafnia_less_silica_eV": -1.74, "slab_gap_eV": 4.847}, "structure_from_the_learned_potentials": {"cell_angstrom": [10.5, 10.5, 29.0], "elements": "O O O O Si O O Si O O O Si O O Si O O Si O O O O O O O O O O Si O Si O Si O O Si O Si O O O O Si O Si O O Si O O Si Si Si O O Si O O O O O Si Si O Si Si O Si Si Si O O O O O O O O O O O Hf Hf O Hf Hf O O O O O O O O O O O O O Hf O Hf O Hf O O O Hf O O O O Hf O O O O O Hf O Hf O Hf Hf Hf Hf Hf Hf Hf Hf O O O Hf Hf O O Hf O O O Hf O Hf Nb O O O O Nb O O O Nb O O O Nb O O Ge O O O Ge O Ge Ge O O", "tags": "10111101010011110011001101001001100010001001010101010111000000010100100111211111222121211122212122222212121112221111221211211111212212222222111211111111111111111111111111", "positions_angstrom": [[1.018, 1.057, 10.157], [8.316, 8.392, 5.223], [5.008, 3.86, 11.457], [1.185, 0.608, 12.684], [1.401, 2.221, 12.875], [7.913, 8.922, 18.65], [6.318, 6.711, 5.045], [4.351, 2.385, 11.494], [1.421, 1.264, 5.299], [6.468, 0.675, 9.939], [6.534, 1.057, 5.724], [5.37, 5.598, 5.736], [4.16, 9.605, 9.86], [4.419, 5.236, 9.401], [8.532, 9.058, 11.252], [0.175, 2.97, 12.071], [9.181, 1.003, 5.365], [1.27, 0.757, 8.596], [7.563, 10.124, 12.014], [8.129, 2.178, 11.502], [0.269, 9.429, 5.499], [5.67, 9.144, 5.531], [8.446, 7.544, 11.937], [3.119, 7.415, 8.904], [2.613, 5.385, 7.34], [6.671, 5.826, 10.77], [7.86, 4.992, 7.901], [8.038, 2.604, 7.081], [5.115, 5.356, 10.86], [3.978, 0.631, 5.5], [2.709, 4.539, 5.955], [9.114, 6.207, 9.809], [2.737, 8.843, 9.607], [3.137, 3.019, 6.253], [5.168, 0.045, 7.797], [8.206, 8.943, 8.124], [1.57, 9.575, 8.744], [0.126, 0.5, 5.882], [1.202, 4.577, 5.363], [2.591, 0.856, 7.669], [2.916, 2.488, 12.27], [9.595, 8.329, 7.545], [6.825, 8.054, 5.806], [4.346, 6.427, 11.782], [2.78, 1.459, 6.168], [4.149, 1.72, 9.99], [8.992, 4.563, 5.561], [8.212, 6.092, 11.164], [10.44, 6.802, 5.571], [5.56, 1.497, 12.209], [10.389, 5.257, 6.044], [0.981, 10.286, 11.306], [3.793, 6.082, 8.18], [10.018, 9.632, 11.304], [9.472, 3.642, 9.718], [6.948, 1.041, 11.458], [3.939, 5.173, 5.068], [8.042, 10.459, 7.558], [7.034, 8.044, 7.435], [0.086, 0.824, 7.494], [4.993, 6.322, 7.137], [9.786, 8.22, 5.93], [7.77, 4.099, 6.551], [8.09, 8.886, 9.712], [9.235, 4.966, 8.77], [4.964, 0.412, 9.365], [6.305, 4.276, 5.893], [5.329, 0.082, 6.174], [9.273, 3.348, 11.332], [7.97, 1.132, 6.446], [10.423, 5.112, 7.678], [2.046, 9.063, 11.11], [4.96, 8.949, 18.166], [9.564, 3.27, 16.222], [5.717, 7.051, 23.901], [9.806, 7.058, 20.262], [4.572, 3.534, 20.288], [9.829, 10.332, 20.166], [4.716, 0.003, 20.29], [9.635, 5.161, 18.395], [8.48, 1.799, 22.139], [1.76, 8.796, 23.527], [4.346, 0.048, 22.428], [4.381, 1.785, 18.365], [9.594, 3.549, 22.428], [8.741, 6.998, 18.439], [5.758, 5.294, 21.945], [7.208, 5.043, 17.042], [6.487, 3.275, 15.053], [6.394, 8.324, 15.797], [8.159, 7.045, 23.954], [2.908, 0.047, 23.952], [3.231, 5.298, 22.14], [7.157, 0.356, 19.728], [0.467, 7.049, 23.899], [1.524, 2.731, 17.438], [5.717, 3.547, 23.903], [0.51, 8.795, 21.942], [2.908, 3.547, 23.955], [1.759, 5.297, 23.527], [8.159, 0.046, 23.952], [7.012, 8.796, 23.529], [3.399, 7.214, 16.682], [1.76, 1.795, 23.528], [1.874, 3.405, 19.917], [0.508, 5.298, 21.941], [4.662, 7.12, 20.294], [0.501, 1.932, 19.83], [4.597, 5.251, 18.382], [3.231, 1.798, 22.139], [8.482, 8.796, 22.138], [8.479, 5.298, 22.137], [0.799, 8.668, 19.856], [3.068, 10.282, 16.705], [0.993, 8.121, 15.324], [1.754, 0.35, 19.702], [8.158, 3.549, 23.955], [5.758, 1.789, 21.946], [3.301, 6.892, 18.766], [0.507, 1.788, 21.943], [5.901, 5.24, 19.876], [7.064, 6.853, 19.577], [7.01, 1.795, 23.53], [6.145, 8.862, 19.773], [3.391, 10.447, 18.627], [0.654, 5.195, 19.843], [3.236, 3.641, 18.344], [4.481, 9.119, 16.006], [4.345, 3.548, 22.432], [5.905, 1.962, 19.747], [2.908, 7.047, 23.953], [5.759, 8.795, 21.945], [9.897, 3.596, 20.402], [9.596, 0.048, 22.426], [7.011, 5.297, 23.53], [3.231, 8.797, 22.138], [0.468, 3.549, 23.897], [4.346, 7.049, 22.429], [5.718, 0.048, 23.901], [0.467, 0.047, 23.899], [2.058, 5.346, 18.311], [8.452, 3.546, 17.842], [7.132, 3.668, 19.646], [9.596, 7.048, 22.426], [9.906, 8.814, 16.125], [3.766, 8.259, 14.35], [9.445, 10.373, 17.083], [8.772, 7.381, 16.388], [8.934, 9.071, 14.484], [7.46, 7.802, 14.428], [7.804, 5.928, 14.419], [1.198, 5.094, 15.771], [4.013, 3.329, 16.406], [5.464, 2.2, 16.244], [2.803, 6.057, 13.76], [6.786, 2.183, 17.64], [9.28, 1.809, 18.675], [2.176, 6.629, 15.352], [5.329, 0.496, 15.578], [5.133, 5.744, 14.792], [6.624, 5.016, 15.362], [6.092, 7.806, 13.192], [1.831, 6.887, 20.246], [1.326, 2.613, 14.448], [4.514, 6.87, 13.482], [2.438, 8.685, 18.741], [8.686, 0.074, 18.761], [0.783, 3.347, 15.956], [10.438, 8.174, 18.067], [8.754, 4.776, 11.962]]}, "structure_after_r2SCAN": {"cell_angstrom": [10.5, 10.5, 29.0], "elements": "O O O O Si O O Si O O O Si O O Si O O Si O O O O O O O O O O Si O Si O Si O O Si O Si O O O O Si O Si O O Si O O Si Si Si O O Si O O O O O Si Si O Si Si O Si Si Si O O O O O O O O O O O Hf Hf O Hf Hf O O O O O O O O O O O O O Hf O Hf O Hf O O O Hf O O O O Hf O O O O O Hf O Hf O Hf Hf Hf Hf Hf Hf Hf Hf O O O Hf Hf O O Hf O O O Hf O Hf Nb O O O O Nb O O O Nb O O O Nb O O Ge O O O Ge O Ge Ge O O", "tags": "10111101010011110011001101001001100010001001010101010111000000010100100111211111222121211122212122222212121112221111221211211111212212222222111211111111111111111111111111", "positions_angstrom": [[0.986, 1.02, 10.155], [8.316, 8.392, 5.223], [4.934, 3.836, 11.451], [1.138, 0.543, 12.664], [1.356, 2.152, 12.835], [7.635, 8.967, 18.325], [6.318, 6.711, 5.045], [4.313, 2.348, 11.488], [1.421, 1.264, 5.299], [6.453, 0.705, 9.907], [6.534, 1.057, 5.724], [5.37, 5.598, 5.736], [4.171, 9.588, 9.857], [4.44, 5.136, 9.308], [8.494, 9.037, 11.236], [0.165, 2.932, 12.02], [9.181, 1.003, 5.365], [1.27, 0.757, 8.596], [7.538, 10.129, 11.97], [8.112, 2.176, 11.471], [0.269, 9.429, 5.499], [5.67, 9.144, 5.531], [8.336, 7.528, 11.927], [3.136, 7.398, 8.915], [2.613, 5.385, 7.34], [6.638, 5.748, 10.78], [7.86, 4.992, 7.901], [8.038, 2.604, 7.081], [5.077, 5.294, 10.781], [3.978, 0.631, 5.5], [2.709, 4.539, 5.955], [9.082, 6.2, 9.815], [2.747, 8.827, 9.602], [3.137, 3.019, 6.253], [5.168, 0.045, 7.797], [8.206, 8.943, 8.124], [1.591, 9.569, 8.734], [0.126, 0.5, 5.882], [1.202, 4.577, 5.363], [2.591, 0.856, 7.669], [2.888, 2.416, 12.282], [9.595, 8.329, 7.545], [6.825, 8.054, 5.806], [4.219, 6.41, 11.547], [2.78, 1.459, 6.168], [4.105, 1.693, 9.983], [8.992, 4.563, 5.561], [8.172, 6.055, 11.162], [10.44, 6.802, 5.571], [5.54, 1.477, 12.183], [10.389, 5.257, 6.044], [0.953, 10.229, 11.283], [3.793, 6.082, 8.18], [10.005, 9.54, 11.286], [9.468, 3.635, 9.7], [6.931, 1.048, 11.425], [3.939, 5.173, 5.068], [8.042, 10.459, 7.558], [7.034, 8.044, 7.435], [0.086, 0.824, 7.494], [4.993, 6.322, 7.137], [9.786, 8.22, 5.93], [7.77, 4.099, 6.551], [8.057, 8.874, 9.703], [9.235, 4.966, 8.77], [4.95, 0.406, 9.357], [6.305, 4.276, 5.893], [5.329, 0.082, 6.174], [9.262, 3.333, 11.307], [7.97, 1.132, 6.446], [10.423, 5.112, 7.678], [2.047, 9.032, 11.096], [4.684, 9.025, 17.842], [9.3, 3.307, 15.93], [5.447, 7.088, 23.564], [9.522, 7.103, 19.929], [4.297, 3.571, 19.946], [9.552, 10.358, 19.834], [4.438, 0.04, 19.969], [9.342, 5.212, 18.062], [8.209, 1.836, 21.802], [1.489, 8.833, 23.191], [4.076, 0.085, 22.091], [4.121, 1.816, 18.044], [9.323, 3.586, 22.091], [8.459, 7.042, 18.105], [5.488, 5.331, 21.608], [6.891, 5.065, 16.764], [6.118, 3.31, 14.789], [6.103, 8.348, 15.562], [7.889, 7.082, 23.617], [2.637, 0.084, 23.615], [2.96, 5.335, 21.803], [6.876, 0.388, 19.41], [0.196, 7.086, 23.563], [1.148, 2.736, 17.331], [5.447, 3.584, 23.566], [0.239, 8.832, 21.606], [2.637, 3.584, 23.618], [1.489, 5.334, 23.19], [7.888, 0.084, 23.615], [6.741, 8.833, 23.192], [3.102, 7.274, 16.392], [1.49, 1.832, 23.191], [1.616, 3.491, 19.688], [0.238, 5.335, 21.604], [4.388, 7.16, 19.96], [0.256, 2.013, 19.439], [4.31, 5.292, 18.068], [2.96, 1.835, 21.802], [8.211, 8.833, 21.802], [8.209, 5.335, 21.801], [0.517, 8.718, 19.53], [2.765, 10.324, 16.404], [0.714, 8.075, 14.989], [1.472, 0.402, 19.392], [7.888, 3.586, 23.618], [5.487, 1.826, 21.609], [3.004, 6.926, 18.449], [0.237, 1.825, 21.607], [5.634, 5.295, 19.541], [6.782, 6.898, 19.234], [6.74, 1.832, 23.193], [5.865, 8.91, 19.441], [3.104, 10.493, 18.32], [0.362, 5.25, 19.516], [2.972, 3.69, 18.109], [4.185, 9.162, 15.712], [4.074, 3.585, 22.095], [5.653, 2.001, 19.419], [2.637, 7.084, 23.616], [5.488, 8.832, 21.608], [9.613, 3.636, 20.05], [9.326, 0.085, 22.089], [6.74, 5.334, 23.193], [2.96, 8.834, 21.801], [0.197, 3.586, 23.56], [4.075, 7.086, 22.092], [5.447, 0.085, 23.564], [0.196, 0.084, 23.563], [1.772, 5.373, 17.998], [8.161, 3.586, 17.538], [6.85, 3.713, 19.344], [9.326, 7.085, 22.089], [9.682, 8.857, 15.825], [3.468, 8.276, 14.069], [9.226, 10.413, 16.79], [8.506, 7.424, 16.061], [8.656, 9.133, 14.243], [7.204, 7.835, 14.216], [7.468, 5.933, 14.154], [0.996, 5.058, 15.494], [3.637, 3.336, 16.144], [5.112, 2.221, 15.984], [2.513, 6.1, 13.405], [6.495, 2.222, 17.334], [8.965, 1.853, 18.369], [1.931, 6.622, 15.028], [5.04, 0.528, 15.286], [4.784, 5.781, 14.558], [6.28, 5.044, 15.095], [5.835, 7.861, 12.976], [1.545, 6.93, 19.926], [1.209, 2.495, 14.406], [4.26, 6.914, 13.223], [2.179, 8.734, 18.466], [8.415, 0.114, 18.44], [0.529, 3.35, 15.774], [10.178, 8.191, 17.737], [8.762, 4.757, 11.951]]}, "run_times": ["melt and quench of 2 cells with the learned potential PET-MAD, 64 runs (170 atoms): 2,487 to 5,472 s each on 4 vCPUs (AMD EPYC, Intel Xeon).", "r²SCAN relaxation, 128 runs (170 atoms): 121 to 1,749 s each on 16 vCPUs (AMD EPYC, Intel Xeon).", "HSE06 single point, 4 runs (170 atoms): 461 to 986 s each on 16 vCPUs (AMD EPYC, Intel Xeon)."]}